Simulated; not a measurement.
{"formula": "Ba3W2O9", "space_group": "R-3m", "property": "infrared spectrum", "method": {"name": "r²SCAN, from the harmonic vibrations at Γ and the Born charges", "program": "dft", "known_error": "In our tests of r²SCAN on 200 measured infrared and Raman lines of 41 crystals, half of the frequencies were within 1.6% and nine in ten within 7%, soft ones worst, but no intensity was compared with a measurement."}, "notes": ["By symmetry, the optical modes are 4A1g + 5Eg, seen in Raman spectra alone; 6A2u + 8Eu, seen in infrared spectra alone; and 2A1u + A2g, seen in neither.", "Only a few kinds of bond are examined in naming a mode's motion, so it may also stretch others.", "The lines are at their harmonic, transverse frequencies, and a negative one is imaginary. Stability away from Γ wasn't calculated. Intensities are areas, averaged over directions and for a mole of the formula as it's written. A relative one has the largest as 100, and is null where symmetry forbids the line. Brackets give the direction of the field that is absorbed. Only the main shares of the kinetic energy are given.", "The values leave out spin–orbit coupling.", "The remaining notes are on the crystal's structure and ground state.", "In a wide-gap oxide of Ti, V, Nb, Ta, Mo or W, the gap in r²SCAN is typically 0 to 15% below the measured edge of absorption, by our tests."], "caution": "Some of these results are doubtful; see the notes after them.", "values": {"infrared_active_lines": 14, "strongest_line_cm-1": null, "as_calculated_for_the_unstable_structure": {"strongest_line_cm-1": null, "its_intensity_km_per_mol": null, "total_intensity_km_per_mol": 15543, "highest_polar_longitudinal_frequency_cm-1": 882, "lines": [{"frequency_cm-1": -73, "symmetry": "Eu (⊥ c)", "relative_intensity": 100, "raman_active": false, "kinetic_energy": "O 89%", "motion": "stretches W–O"}, {"frequency_cm-1": 93, "symmetry": "A1g", "relative_intensity": null, "raman_active": true, "kinetic_energy": "Ba 95%"}, {"frequency_cm-1": 98, "symmetry": "A2u (∥ c)", "relative_intensity": 7, "raman_active": false, "kinetic_energy": "Ba 71%, W 16%"}, {"frequency_cm-1": 104, "symmetry": "Eg", "relative_intensity": null, "raman_active": true, "kinetic_energy": "Ba 90%"}, {"frequency_cm-1": 107, "symmetry": "Eu (⊥ c)", "relative_intensity": 0, "raman_active": false, "kinetic_energy": "Ba 82%, W 16%"}, {"frequency_cm-1": 114, "symmetry": "A2u (∥ c)", "relative_intensity": 0, "raman_active": false, "kinetic_energy": "Ba 80%, W 19%"}, {"frequency_cm-1": 132, "symmetry": "Eu (⊥ c)", "relative_intensity": 5, "raman_active": false, "kinetic_energy": "O 74%, Ba 16%"}, {"frequency_cm-1": 134, "symmetry": "A1u", "relative_intensity": null, "raman_active": false, "kinetic_energy": "O 100%"}, {"frequency_cm-1": 140, "symmetry": "Eu (⊥ c)", "relative_intensity": 15, "raman_active": false, "kinetic_energy": "Ba 54%, O 31%"}, {"frequency_cm-1": 157, "symmetry": "Eg", "relative_intensity": null, "raman_active": true, "kinetic_energy": "W 64%, O 26%"}, {"frequency_cm-1": 184, "symmetry": "A2g", "relative_intensity": null, "raman_active": false, "kinetic_energy": "O 100%"}, {"frequency_cm-1": 193, "symmetry": "A1g", "relative_intensity": null, "raman_active": true, "kinetic_energy": "W 85%"}, {"frequency_cm-1": 288, "symmetry": "Eg", "relative_intensity": null, "raman_active": true, "kinetic_energy": "O 86%"}, {"frequency_cm-1": 293, "symmetry": "Eu (⊥ c)", "relative_intensity": 9, "raman_active": false, "kinetic_energy": "O 96%"}, {"frequency_cm-1": 297, "symmetry": "A1u", "relative_intensity": null, "raman_active": false, "kinetic_energy": "O 100%"}, {"frequency_cm-1": 329, "symmetry": "A2u (∥ c)", "relative_intensity": 24, "raman_active": false, "kinetic_energy": "O 76%, W 20%"}, {"frequency_cm-1": 371, "symmetry": "Eg", "relative_intensity": null, "raman_active": true, "kinetic_energy": "O 93%"}, {"frequency_cm-1": 418, "symmetry": "A2u (∥ c)", "relative_intensity": 1, "raman_active": false, "kinetic_energy": "O 100%"}, {"frequency_cm-1": 437, "symmetry": "Eu (⊥ c)", "relative_intensity": 0, "raman_active": false, "kinetic_energy": "O 100%"}, {"frequency_cm-1": 440, "symmetry": "A1g", "relative_intensity": null, "raman_active": true, "kinetic_energy": "O 94%"}, {"frequency_cm-1": 518, "symmetry": "Eu (⊥ c)", "relative_intensity": 12, "raman_active": false, "kinetic_energy": "O 99%", "motion": "stretches W–O"}, {"frequency_cm-1": 590, "symmetry": "A2u (∥ c)", "relative_intensity": 31, "raman_active": false, "kinetic_energy": "O 96%", "motion": "stretches W–O"}, {"frequency_cm-1": 711, "symmetry": "Eg", "relative_intensity": null, "raman_active": true, "kinetic_energy": "O 92%", "motion": "stretches W–O"}, {"frequency_cm-1": 716, "symmetry": "Eu (⊥ c)", "relative_intensity": 54, "raman_active": false, "kinetic_energy": "O 93%", "motion": "stretches W–O"}, {"frequency_cm-1": 864, "symmetry": "A1g", "relative_intensity": null, "raman_active": true, "kinetic_energy": "O 97%", "motion": "stretches W–O"}, {"frequency_cm-1": 868, "symmetry": "A2u (∥ c)", "relative_intensity": 4, "raman_active": false, "kinetic_energy": "O 99%", "motion": "stretches W–O"}]}}, "structure": {"cell": {"a": 5.742, "c": 20.9}, "sites": [["Ba", "3a", 0, 0, 0], ["Ba", "6c", 0, 0, 0.2122], ["W", "6c", 0, 0, 0.3944], ["O", "9e", 0.5, 0, 0], ["O", "18h", 0.1584, 0.8416, 0.5624]], "relaxed_in": "r²SCAN", "starting_structure": "a calculated one from the Open Quantum Materials Database"}, "ground_state": {"method": "r²SCAN", "program": "dft", "energy_above_hull_meV_per_atom": 0, "magnetic_order": "none"}, "notes_on_the_results": {"notes": ["The mode at 73i cm⁻¹ would give the strongest line if its frequency were real. No line or strength counts as a value, since the structure is unstable.", "The Born charges, as means over directions and each element's atoms, are 2.94 for Ba, 6.95 for W and −2.52 for O. A line's dipole needn't follow from the mean Born charges, since their principal values run from 1.82 to 3.26 for Ba and from −5.36 to −1.55 for O.", "An imaginary frequency means that in r²SCAN the crystal would distort along that vibration. Moving the atoms along the vibration at 73i cm⁻¹ would lower the space group to Cm or C2, or further, depending on how its components are combined."]}, "run_times": {"this_property": ["r²SCAN DFPT Γ-point phonons, permittivity and Born charges with their ground state (14 atoms, 4×4×4 k-mesh, further k-points of its own for the field's response): 25 s on 16 vCPUs (AMD EPYC)."]}}